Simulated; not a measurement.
{"formula": "BiF3", "space_group": "Pnma", "property": "band gap under pressure", "method": {"name": "r²SCAN, from cells of slightly less and more volume with the shape and atoms relaxed, at 0 K", "program": "dft", "known_error": "In our tests of r²SCAN on nine mostly stiff crystals without moments, the gap's dE/d ln V was on average 1.0 eV from the measured one and its dE/dP 7 meV per GPa, though a soft crystal's error per GPa can be many times that."}, "notes": ["The slopes leave out spin–orbit coupling, which can change them.", "The remaining notes are on the crystal's structure and ground state.", "A crystal with this formula and space group has been made, but this one began from another, predicted structure, and needn't have the same arrangement of atoms.", "Without spin–orbit coupling, the gap in r²SCAN of a compound of Pb, Bi or Po can be far wider than the real one, as it is in PbTe and Bi₂Te₃.", "With spin–orbit coupling a gap in r²SCAN is usually too narrow, so it needn't be nearer the real one than the gap without."], "caution": "Some of these results are doubtful; see the notes after them.", "structure": {"cell": {"a": 6.552, "b": 7.051, "c": 4.814}, "sites": [["Bi", "4c", 0.1369, 0.25, 0.0356], ["F", "4c", 0.4634, 0.25, 0.8759], ["F", "8d", 0.164, 0.5594, 0.8593]], "relaxed_in": "r²SCAN", "starting_structure": "a guess, made by putting other elements into a known structure and scaling its cell"}, "values": {"gap_slope_with_pressure_meV_per_GPa": null, "gap_slope_with_log_volume_eV": null, "least_direct_gap_slope_with_log_volume_eV": -5.7, "hydrostatic_bulk_modulus_GPa": 39.9}, "ground_state": {"method": "r²SCAN", "program": "dft", "energy_above_hull_meV_per_atom": 0, "band_gap_eV": 5.32, "band_gap_with_spin_orbit_eV": 4.22, "magnetic_order": "none"}, "notes_on_the_results": {"notes": ["With 2% less and more volume (steps of 0.02 in ln V), and the shape and atoms relaxed, the pressure changes by +0.77 and −0.82 GPa, which is a bulk modulus of 39.9 GPa. Each 1% of volume changes a by −0.06%, b by −0.09% and c by 1.15%.", "The r²SCAN gap changes by +75 meV when squeezed and by −64 meV when stretched. Those make no single slope, as the bottom of the conduction bands moves to another k-point when squeezed. The squeezed side alone gives a dE/d ln V of −3.75 eV and the stretched side −3.19, and neither counts as a result.", "The least direct gap changes by +110 meV when squeezed and by −118 meV when stretched, so its dE/d ln V is −5.70 eV and its dE/dP is 142.9 meV per GPa.", "The remaining notes are on the crystal's structure and ground state.", "The crystal's relaxation began in space group Pna2_1 with 16 atoms in the primitive cell, and ended within 0.03 Å of the higher symmetry of space group Pnma."]}, "run_times": {"this_property": ["r²SCAN relaxation in a fixed cell, 8 runs (16 atoms, 200 k-points): from 8 s (1 step) to 21 s (6 steps) on 16 vCPUs (AMD EPYC), summing to 2.2 min.", "r²SCAN single point with band energies, 3 runs (16 atoms, 48 k-points, bands at 45 k-points): 17 to 18 s each on 4 vCPUs (AMD EPYC), summing to 53 s.", "Together these used 38 vCPU-minutes."]}}